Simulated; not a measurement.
{"formula": "Zn14GaAl", "space_group": "P4/mmm", "property": "orbital make-up of the electronic states", "method": {"name": "r²SCAN, with Löwdin's projections of the states", "program": "our DFT code", "known_error": "In our tests on 61 crystals, our DFT code and VASP agreed within 0.05 eV on a centre and 1 point on a share nine times in ten, but another choice of orbitals often changes a share by 10 to 60% of itself, and typically moves a centre by 0.1 eV, or by 0.3 for an early metal's d and 0.7 for a metal's p."}, "notes": ["Our DFT code projects the states on free atoms' orbitals, made orthogonal by Löwdin's method, and our own script averages over energy, so counts and shares are approximate.", "A shell's centre is the mean energy of the middle 80% of its filled states, over all its element's atoms, and its marks are the means around their 10% and 90% points. Its count includes its share of the bonds, so a formally empty shell has one too.", "In our tests against measurement (in arXiv:1505.05245 and arXiv:2007.11150), r²SCAN put the d states of Zn and Cd 1.6 to 3.2 eV too high.", "Energies are from the Fermi level, and states are counted down to −17 eV. A shell may have gaps between its marks, so its centre is a mean and needn't be a level. Weight in a distant band can pull a mark far out, and the centre too.", "Densities of states are of both spins, and are converged to about 5%, except beside narrow peaks and in dips. Those at the Fermi level are averaged over about 0.1 eV, so beside a steep edge they take in its tail."], "caution": "Some of these results are doubtful; see the notes after them.", "values": {"filled_shells": {"Zn 3d": {"electrons_per_atom": 10.0, "centre_eV": -7.91, "lower_mark_eV": -8.5, "upper_mark_eV": -7.4}, "Ga 4s": {"electrons_per_atom": 1.7, "centre_eV": -6.58, "lower_mark_eV": -10.3, "upper_mark_eV": -1.6}, "Ga 4p": {"electrons_per_atom": 3.3, "centre_eV": -4.16, "lower_mark_eV": -8.6, "upper_mark_eV": -0.9}, "Al 3p": {"electrons_per_atom": 3.4, "centre_eV": -4.18, "lower_mark_eV": -8.7, "upper_mark_eV": -0.9}}, "states_at_the_fermi_level_per_eV_per_atom": 0.31, "mean_states_per_eV_per_atom_in_ranges_from_the_fermi_level": {"−1.5 to 0 eV": 0.29, "−0.3 to 0 eV": 0.28, "0 to 0.3 eV": 0.3, "0 to 1.5 eV": 0.27}, "shares_at_the_fermi_level_percent": {"Ga 4p": 8, "Al 3p": 8, "Zn 3d": 3, "Ga 4s": 2, "the rest": 80}, "states_at_the_fermi_level_per_eV_per_atom_of_its_element": {"Zn 3d": 0.01, "Ga 4s": 0.09, "Ga 4p": 0.38, "Al 3p": 0.38}}, "structure": {"cell": {"a": 5.493, "c": 7.78}, "sites": [["Zn", "1a", 0, 0, 0], ["Zn", "1c", 0.5, 0.5, 0], ["Zn", "2e", 0, 0.5, 0.5], ["Zn", "2f", 0, 0.5, 0], ["Zn", "8r", 0.251, 0.251, 0.2457], ["Ga", "1b", 0, 0, 0.5], ["Al", "1d", 0.5, 0.5, 0.5]], "relaxed_in": "r²SCAN", "starting_structure": "a calculated one from the Alexandria database"}, "ground_state": {"method": "r²SCAN", "program": "our DFT code", "energy_above_hull_meV_per_atom": 43, "magnetic_order": "none"}, "notes_on_the_results": {"notes": ["Within 1.5 eV of the Fermi level the density of states, per eV and atom and averaged over about 0.1 eV, is highest (0.31) at −1.10 eV. Within 1.5 eV of the Fermi level it is lowest (0.24) at +0.90 eV.", "The rest of the states lies in shells that aren't named, such as most elements' outer s, or in no orbital, as between the atoms. At the Fermi level it is so large that the named shells are a poor description. Most metals' empty p shells aren't projected on, so their neighbours' counts and shares take in part of that weight.", "The remaining notes are on the crystal's structure and ground state.", "Another structure of this formula, one built by analogy in space group P-6m2, lies 10 meV per atom below the crystal."]}, "run_times": {"this_property": ["Our DFT code, r²SCAN single point with density of states (16 atoms, 245 k-points, 1,296-point k-mesh for the density of states): 26 s on 16 vCPUs (AMD EPYC)."]}}